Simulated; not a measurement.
{"material": "ZrO2 with Cr on 6.25% of the cation sites and compensating vacancies on 1.56% of the O sites, stress-free", "series": ["ZrO2 with 2 X on cation sites and 1 anion vacancy, in a cell of 32 formula units, stress-free: the element X changes", "Fluorite oxides with 2 Cr on cation sites and 1 anion vacancy, in a cell of 32 formula units, stress-free: the host changes", "ZrO2 with 2n Cr on cation sites and n anion vacancies, in a cell of 32 formula units, stress-free: the number n changes"], "method": "Plane-wave PAW DFT in our DFT code, with static nuclei, in a neutral periodic cell of 32 formula units, Zr30Cr2O63. Structures were searched with the learned potential PET-MAD, which also proposed the steps, and relaxed on r²SCAN+rVV10's forces at the k-point (¼, ¼, ¼). Values in r²SCAN, PBEsol and LDA are each relaxed again in that functional, on its own lattice, and HSE06's are single points on the r²SCAN+rVV10 structures. Energies, gaps and charges are taken on four k-points that include Γ, after a search for lower electronic states, which also tries spin in the main method, and in the others if the gap is narrow. A gap is between the last filled and the first empty level there, a defect's included. The smooth cutoff is centred at 570 eV, or 510 eV in HSE06. The cell's edges are free and its angles held. The polar phase's long axis is a, its polar and spacer layers alternate along b, and its polar axis is c. Space groups are those of the pure oxides. The starting state was tested for a plateau by relaxing its atoms further, towards 0.001 eV/Å, and then its cell if they moved, and any fall of over 0.5 meV per formula unit was kept. The reversed states and any minimum on a route weren't tested so. The cations are in one fixed quasi-random arrangement. The moments of Cr start high and parallel, and there is no Hubbard U. The search for lower states seldom changes that order, though opposed moments can lie lower, and by unlike amounts in different structures. Coordinations are Hoppe's effective ones, with their weighted bond lengths. The dopants' and vacancies' sites aren't searched again in the reversed state, so it can differ in energy. Uniform reversal is a climbing elastic band on which the rows of anions along c are held in step, as is the ions' net shift along a and b. The atoms are otherwise free. A barrier is its top over the starting state. That top wasn't tested for a second unstable direction, so a lower way may lie beside it. The polarisation is half the charge that a reversal moves along c, by Berry phases. Those phases, and the images' and the reversed state's energies, are at (¼, ¼, ¼). The steepest slope is the field along c at which the band's own path would run downhill throughout. Nothing is relaxed in a field, so it only estimates the intrinsic coercive field. Real films switch by nuclei and moving walls, at lower fields. The free path holds no atoms, and its barrier depends on the cell's size. It was searched with PET-MAD, on which its way between the saddles rests. The other methods have only the saddle that is highest in the main one.", "known_errors": ["The checks against measurements give mean differences, for r²SCAN+rVV10 unless another method is named. Our marks were set beforehand. A value's is in brackets, and changes between compositions or stresses have to be within 50% of their size, with 80% going the right way.", "The polarisation by the tetragonal route, against spontaneous ones inferred from Y-doped HfO2 films: 12% off on 3 values (mark 20%). This met our marks.", "That polarisation, against √3 times the remanent one of (111) HfO2 films with Ce, Y or Zr: 2.1 times as large on 5 values (mark 20%); the changes are 46% off; 2 of 2 go the right way. This missed our marks. A remanent value counts only the part of a film that is polar and switches.", "The steepest slope of a uniform reversal's energy against its polarisation, on the route where it's least, against the coercive fields along c of (111) HfO2 films with Ce, Y or Zr: 7.7 times as large on 5 values (mark 50%). This missed our marks. Films switch by nuclei and moving walls.", "Barriers have no measured values. Other dopants weren't checked, nor the effects of vacancies or strain.", "VASP's r²SCAN+rVV10 differs by 4% on 22 barriers (of 74 meV per formula unit on average).", "In undoped crystals, on 24 barriers (of 106 meV per formula unit on average), the differences from the RPA are 5% for r²SCAN+rVV10, 7% for r²SCAN, 5% for PBEsol, 9% for LDA and 12% for HSE06.", "The free path is searched twice, the second time harder, and the lower sound one is kept. ", "Our DFT code warns that the Berry phases' mesh is coarse, but 2×2×4 k-points changed 15 polarisations by 0.3% at most.", "Another quasi-random arrangement of the dopants changed 48 uniform barriers by 11% on average, and 37 meV per formula unit at most."], "doubts": ["Some of these results are doubtful; see the notes after them."], "starting_state": {"r²SCAN+rVV10": {"a_b_c_A": [5.261, 5.052, 5.066], "volume_per_cation_site_A3": 33.66, "by_element": {"Cr": {"coordination": 5.4, "bond_A": 2.004, "bader_charge_e": 1.87}, "Zr": {"coordination": 6.6, "bond_A": 2.139, "bader_charge_e": 2.69}, "O": {"coordination": 3.4, "bond_A": 2.131, "bader_charge_e": -1.34}}, "mean_anion_shifts_from_fluorite_A": {"tetragonal_along_a": 0.359, "polar_along_c": 0.262, "antipolar_along_c": 0.279}, "moment_muB": 6.0}, "gap_eV": {"r²SCAN+rVV10": 2.61, "HSE06": 4.42}}, "uniform_reversal": {"by the tetragonal structure": {"motion": "The threefold oxygens go back through their fluorite sites, and the same layers end polar.", "polarisation_uC_per_cm2": {"r²SCAN+rVV10": 47.2, "r²SCAN": 44.4, "PBEsol": 47.5, "LDA": 49.6}, "steepest_slope_as_a_field_there_and_back_MV_per_cm": {"PBEsol": [15.6, 10.7], "LDA": [8.8]}, "no_field": "In r²SCAN+rVV10 and r²SCAN the band takes another way, or is too irregular for one.", "r²SCAN+rVV10": {"tetragonal_minimum": "yes", "anions'_mean_travel_against_the_cations_A": 0.519, "effective_charge_of_an_anion_over_that_travel_e": -1.94, "images": {"charge_switched_uC_per_cm2": [0.0, 6.8, 16.2, 25.8, 38.8, 43.3, 44.7, 55.7, 65.5, 70.6, 78.3, 86.7, 94.3], "largest_force_left_eV_per_A": 0.3}}, "top": {"r²SCAN+rVV10": {"a_b_c_A": [5.238, 5.082, 5.09], "volume_per_cation_site_A3": 33.88, "by_element": {"Cr": {"coordination": 5.1, "bond_A": 1.987, "bader_charge_e": 1.87}, "Zr": {"coordination": 6.4, "bond_A": 2.135, "bader_charge_e": 2.69}, "O": {"coordination": 3.2, "bond_A": 2.126, "bader_charge_e": -1.34}}, "mean_anion_shifts_from_fluorite_A": {"tetragonal_along_a": 0.308, "polar_along_c": -0.124, "antipolar_along_c": -0.126}, "moment_muB": 6.0}, "gap_eV": {"r²SCAN+rVV10": 1.77, "HSE06": 3.66}}}, "with the layers changing roles": {"motion": "The spacer layers turn polar as the polar ones turn into spacers. Halfway is the Pbcn structure, or the tetragonal one where the antipolar shift vanishes.", "polarisation_uC_per_cm2": {"r²SCAN+rVV10": 45.7, "r²SCAN": 43.5, "PBEsol": 46.8, "LDA": 48.8}, "steepest_slope_as_a_field_there_and_back_MV_per_cm": {"r²SCAN+rVV10": [8.3, 5.3], "r²SCAN": [8.4, 5.1], "PBEsol": [8.7, 6.1], "LDA": [8.2, 5.6]}, "antipolar_shift_near_halfway_A": {"r²SCAN+rVV10": 0.04, "r²SCAN": 0.04, "PBEsol": 0.04, "LDA": 0.03}, "r²SCAN+rVV10": {"anions'_mean_travel_against_the_cations_A": 0.499, "effective_charge_of_an_anion_over_that_travel_e": -1.96, "images": {"charge_switched_uC_per_cm2": [0.0, 5.2, 10.4, 15.9, 21.8, 28.0, 36.0, 44.7, 52.8, 60.4, 69.2, 74.0, 80.1, 85.8, 91.4], "largest_force_left_eV_per_A": 0.07}}, "top": {"r²SCAN+rVV10": {"a_b_c_A": [5.232, 5.07, 5.084], "volume_per_cation_site_A3": 33.72, "by_element": {"Cr": {"coordination": 5.4, "bond_A": 2.003, "bader_charge_e": 1.87}, "Zr": {"coordination": 6.3, "bond_A": 2.134, "bader_charge_e": 2.69}, "O": {"coordination": 3.2, "bond_A": 2.125, "bader_charge_e": -1.34}}, "mean_anion_shifts_from_fluorite_A": {"tetragonal_along_a": 0.306, "polar_along_c": -0.11, "antipolar_along_c": 0.125}, "moment_muB": 6.0}, "gap_eV": {"r²SCAN+rVV10": 1.85, "HSE06": 3.71}}}, "across the cation planes": {"motion": "The threefold oxygens go on through a plane of cations, by the Pbcm structure. That moves charge the opposite way to the other two routes.", "polarisation_uC_per_cm2": {"r²SCAN+rVV10": 73.1, "r²SCAN": 74.7, "PBEsol": 73.1, "LDA": 73.1}, "steepest_slope_as_a_field_there_and_back_MV_per_cm": {"r²SCAN+rVV10": [17.5, 16.7], "r²SCAN": [17.6, 17.8], "PBEsol": [17.5, 17.1], "LDA": [17.6, 18.3]}, "r²SCAN+rVV10": {"anions'_mean_travel_against_the_cations_A": 0.768, "effective_charge_of_an_anion_over_that_travel_e": -2.03, "images": {"charge_switched_uC_per_cm2": [0.0, 8.4, 20.3, 36.4, 54.6, 73.8, 94.3, 111.4, 126.6, 138.3, 146.3], "largest_force_left_eV_per_A": 0.07}}, "top": {"r²SCAN+rVV10": {"a_b_c_A": [5.294, 5.018, 4.927], "volume_per_cation_site_A3": 32.72, "by_element": {"Cr": {"coordination": 5.2, "bond_A": 2.003, "bader_charge_e": 1.86}, "Zr": {"coordination": 6.2, "bond_A": 2.129, "bader_charge_e": 2.67}, "O": {"coordination": 3.1, "bond_A": 2.111, "bader_charge_e": -1.33}}, "mean_anion_shifts_from_fluorite_A": {"tetragonal_along_a": 0.378, "polar_along_c": 0.629, "antipolar_along_c": 0.642}, "moment_muB": 6.0}, "gap_eV": {"r²SCAN+rVV10": 1.83, "HSE06": 3.64}}}}, "easiest_uniform_route": {"r²SCAN+rVV10": "with the layers changing roles", "PBEsol": "with the layers changing roles", "LDA": "with the layers changing roles", "HSE06": "with the layers changing roles"}, "lowest_free_path_found": {"search": "PET-MAD relaxed 14 paths, towards 3 reversed states. The one that was kept, by its r²SCAN+rVV10 top, began as the route with the layers changing roles, taken as a moving front. It has 3 high summits in PET-MAD, of which r²SCAN+rVV10 refined 3.", "r²SCAN+rVV10": {"barrier_eV_per_cell": 0.89, "barrier_over_the_lowest_uniform_one": 0.8, "rows_of_oxygen_at_the_top": {"under a fifth of the way": 1, "on their way": 6, "over four fifths of the way": 9}}, "top": {"r²SCAN+rVV10": {"a_b_c_A": [5.242, 5.065, 5.088], "volume_per_cation_site_A3": 33.77, "by_element": {"Cr": {"coordination": 5.4, "bond_A": 1.991, "bader_charge_e": 1.87}, "Zr": {"coordination": 6.4, "bond_A": 2.134, "bader_charge_e": 2.69}, "O": {"coordination": 3.2, "bond_A": 2.125, "bader_charge_e": -1.34}}, "mean_anion_shifts_from_fluorite_A": {"tetragonal_along_a": 0.32, "polar_along_c": -0.129, "antipolar_along_c": 0.152}, "moment_muB": 6.0}, "gap_eV": {"r²SCAN+rVV10": 1.77, "HSE06": 3.62}}}, "r²SCAN+rVV10_structure_at_the_top_with_the_layers_changing_roles": {"cell_A": [[10.464, 0.0, 0.0], [0.0, 10.141, 0.0], [0.0, 0.0, 10.168]], "fractional_positions": {"Cr": "0.0191 0.9976 0.0282; 0.2195 0.5013 0.2666", "Zr": "0.0117 0.9951 0.5314; 0.9927 0.2455 0.2707; 0.9825 0.2715 0.7594; 0.0101 0.4970 0.0264; 0.0087 0.5069 0.5156; 0.9896 0.7580 0.2735; 0.9905 0.7671 0.7831; 0.2386 0.9982 0.2714; 0.2611 0.9952 0.7607; 0.2626 0.2673 0.0370; 0.2544 0.2538 0.5204; 0.2381 0.4954 0.7726; 0.2539 0.7604 0.0195; 0.2637 0.7395 0.5096; 0.5030 0.9978 0.0285; 0.5108 0.9889 0.5238; 0.4964 0.2534 0.2802; 0.4840 0.2555 0.7793; 0.5072 0.4946 0.0358; 0.5117 0.4932 0.5207; 0.4940 0.7443 0.2716; 0.4912 0.7496 0.7748; 0.7446 0.9956 0.2730; 0.7408 0.9966 0.7828; 0.7604 0.2461 0.0243; 0.7558 0.2488 0.5238; 0.7513 0.4954 0.2743; 0.7354 0.4955 0.7819; 0.7547 0.7541 0.0263; 0.7634 0.7553 0.5312", "O": "0.1515 0.1159 0.1167; 0.0922 0.1144 0.3859; 0.1496 0.1260 0.6566; 0.1092 0.3741 0.1521; 0.1557 0.3699 0.3969; 0.1002 0.3779 0.6430; 0.1351 0.3527 0.8945; 0.1682 0.6151 0.1207; 0.0935 0.6117 0.3673; 0.1698 0.6077 0.6198; 0.0835 0.6167 0.8776; 0.0949 0.8729 0.1436; 0.1467 0.8660 0.3948; 0.1128 0.8698 0.6508; 0.1407 0.9027 0.9011; 0.4079 0.1478 0.1292; 0.3385 0.1260 0.3834; 0.4076 0.1226 0.6397; 0.3245 0.1442 0.8830; 0.3561 0.3995 0.1614; 0.4083 0.3581 0.4186; 0.3486 0.3739 0.6561; 0.3878 0.3898 0.9042; 0.4187 0.6581 0.1075; 0.3397 0.6199 0.3675; 0.4182 0.6332 0.6243; 0.3252 0.6511 0.8644; 0.3481 0.8934 0.1425; 0.3988 0.8721 0.3944; 0.3610 0.8727 0.6404; 0.3966 0.8874 0.8932; 0.6584 0.1099 0.1255; 0.5901 0.1097 0.3802; 0.6649 0.1044 0.6265; 0.5879 0.1108 0.8770; 0.6087 0.3649 0.1528; 0.6534 0.3685 0.3984; 0.6010 0.3622 0.6516; 0.6397 0.3612 0.9033; 0.6623 0.6081 0.1272; 0.5922 0.6059 0.3724; 0.6708 0.6052 0.6231; 0.5802 0.6033 0.8748; 0.5987 0.8700 0.1502; 0.6497 0.8651 0.4012; 0.6103 0.8627 0.6518; 0.6419 0.8662 0.9014; 0.9088 0.1167 0.1302; 0.8364 0.1437 0.3709; 0.9126 0.1468 0.6167; 0.8556 0.1433 0.8721; 0.8588 0.3694 0.1477; 0.9025 0.3822 0.3953; 0.8519 0.3858 0.6494; 0.8881 0.3952 0.8968; 0.9097 0.6266 0.1321; 0.8438 0.6370 0.3834; 0.9250 0.6532 0.6242; 0.8300 0.6520 0.8681; 0.8427 0.8608 0.1646; 0.8990 0.8873 0.4031; 0.8600 0.8915 0.6550; 0.8954 0.8921 0.9146"}}, "notes_on_the_results": {"doubts": ["In r²SCAN, the top of the route by the tetragonal structure didn't settle, so it has no value there.", "In r²SCAN the band by the tetragonal structure doubles back, so its top isn't counted as this route's barrier.", "The free path's top lies at 0.06 eV a cell in PET-MAD and 0.89 in r²SCAN+rVV10, where an atom has moved 0.35 Å from the path. So the search is a poor guide here, and it wasn't tested that this saddle still joins the two states."]}, "run_times": ["tighter r²SCAN+rVV10 relaxations of the phases in our DFT code, 12 runs (95 atoms): 110 to 447 s each on 8 vCPUs (AMD EPYC, Intel Xeon).", "one route's r²SCAN+rVV10 relaxations and elastic bands in our DFT code, with starts and steps from PET-MAD, 4 runs (95 atoms): 4,377 to 10,619 s each on 8 vCPUs (AMD EPYC).", "a search for paths with PET-MAD, and its r²SCAN+rVV10 saddles in our DFT code, 2 runs (95 atoms): 1,846 to 2,035 s each on 16 vCPUs (AMD EPYC).", "r²SCAN+rVV10 single points in our DFT code, with a search for lower electronic states and Bader charges (95 atoms): 650 s on 16 vCPUs (AMD EPYC).", "the phases, bands and saddle relaxed again in r²SCAN, in our DFT code, with steps from PET-MAD (95 atoms): 18,482 s on 8 vCPUs (Intel Xeon).", "tighter r²SCAN relaxations of the phases in our DFT code (95 atoms): 1,190 s on 8 vCPUs (Intel Xeon).", "r²SCAN single points in our DFT code, with a search for lower electronic states (95 atoms): 1,672 s on 8 vCPUs (AMD EPYC).", "the phases, bands and saddle relaxed again in PBEsol, in our DFT code, with steps from PET-MAD (95 atoms): 5,759 s on 8 vCPUs (AMD EPYC).", "tighter PBEsol relaxations of the phases in our DFT code (95 atoms): 272 s on 8 vCPUs (Intel Xeon).", "PBEsol single points in our DFT code, with a search for lower electronic states (95 atoms): 822 s on 16 vCPUs (Intel Xeon 6975P-C).", "the phases, bands and saddle relaxed again in LDA, in our DFT code, with steps from PET-MAD (95 atoms): 4,693 s on 8 vCPUs (AMD EPYC).", "tighter LDA relaxations of the phases in our DFT code (95 atoms): 481 s on 8 vCPUs (Intel Xeon).", "LDA single points in our DFT code, with a search for lower electronic states (95 atoms): 315 s on 16 vCPUs (AMD EPYC).", "HSE06 single points in our DFT code, with a search for lower electronic states (95 atoms): 135 s on one H200.", "r²SCAN+rVV10 single points in our DFT code, with a search for lower electronic states and Berry phases (95 atoms): 1,895 s on 16 vCPUs (AMD EPYC).", "r²SCAN single points in our DFT code, with a search for lower electronic states and Berry phases (95 atoms): 5,272 s on 8 vCPUs (AMD EPYC).", "PBEsol single points in our DFT code, with a search for lower electronic states and Berry phases (95 atoms): 1,466 s on 16 vCPUs (Intel Xeon).", "LDA single points in our DFT code, with a search for lower electronic states and Berry phases (95 atoms): 843 s on 16 vCPUs (AMD EPYC).", "r²SCAN+rVV10 single points in our DFT code, with a search for lower electronic states, 2 runs (95 atoms): 229 to 241 s each on 16 vCPUs (AMD EPYC)."]}